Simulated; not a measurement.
{"series": "exchange with a surface group, as the face changes (reaction: PH₃(g) + CH₃* → PH₂* + CH₄(g); crystal: GaAs; cover of the other sites: none; other atom's group: H; at a surface Ga atom)", "what_changes": "the face", "about": "These values are gathered from the members' own records, and the series may have further members that aren't given here. A pair of members is compared in the methods that have both. The methods disagree on it if two put it in opposite orders, each by more than any stated margin, and it's otherwise too close to tell if one is within that margin. Signs are counted likewise. A percentage is null where the mean size is within the margin. Agreement between methods doesn't show that they're right.", "quantities": [{"quantity": "the barrier from the lowest earlier minimum on the surface to the saddle, in eV", "methods_and_checks": ["Plane-wave PAW DFT on slabs in the DFT code, with no zero-point terms. A learned potential proposed the structures, r²SCAN+rVV10 converged them, and any other method is a single point on those. This sort of step hasn't been checked against measurements. Where 17 of our saddles' energies from the gas were set against experiments, mostly for small molecules on silicon and metals, r²SCAN+rVV10 was off by 0.38 eV on average (70% of their mean size), and too low in 16. On the same structures the error was 0.30 eV (55%) in rev-vdW-DF2, 0.28 eV (51%) in RPBE. RPBE has no dispersion term, so can put a state that dispersion binds, as it does a large adsorbed molecule, far too high. The methods' agreement is therefore also counted without it."], "members": [{"member": "(001)-c(4×4)α", "r²SCAN+rVV10": 1.51, "HSE06-D3(BJ)": 1.55, "rev-vdW-DF2": 1.45, "RPBE": 1.52}, {"member": "(110)", "r²SCAN+rVV10": 1.19, "HSE06-D3(BJ)": 1.23, "rev-vdW-DF2": 1.15, "RPBE": 1.24, "ωB97M-V": 1.43}, {"member": "(111)A-2×2", "r²SCAN+rVV10": 1.11, "HSE06-D3(BJ)": 1.14, "rev-vdW-DF2": 1.09, "RPBE": 1.18, "ωB97M-V": 1.36}], "agreement": {"margin": 0.03, "all methods but RPBE": {"on_each_member's_sign": {"agree": 3, "disagree": 0}, "on_each_pair's_order": {"agree": 3, "disagree": 0}}, "all methods": {"on_each_member's_sign": {"agree": 3, "disagree": 0}, "on_each_pair's_order": {"agree": 3, "disagree": 0}}, "HSE06-D3(BJ) against r²SCAN+rVV10": {"on_each_member's_sign": {"agree": 3, "disagree": 0}, "on_each_pair's_order": {"agree": 3, "disagree": 0}, "mean_difference": 0.0367, "mean_absolute_difference_as_percent_of_the_mean_size": 2.9, "mean_absolute_difference_in_changes_between_members_as_percent_of_their_mean_size": 2.5}, "rev-vdW-DF2 against r²SCAN+rVV10": {"on_each_member's_sign": {"agree": 3, "disagree": 0}, "on_each_pair's_order": {"agree": 3, "disagree": 0}, "mean_difference": -0.04, "mean_absolute_difference_as_percent_of_the_mean_size": 3.1, "mean_absolute_difference_in_changes_between_members_as_percent_of_their_mean_size": 10.0}, "ωB97M-V against r²SCAN+rVV10": {"on_each_member's_sign": {"agree": 2, "disagree": 0}, "on_each_pair's_order": {"agree": 1, "disagree": 0}, "mean_difference": 0.245, "mean_absolute_difference_as_percent_of_the_mean_size": 21.3, "mean_absolute_difference_in_changes_between_members_as_percent_of_their_mean_size": 12.5}, "RPBE against r²SCAN+rVV10": {"on_each_member's_sign": {"agree": 3, "disagree": 0}, "on_each_pair's_order": {"agree": 3, "disagree": 0}, "mean_difference": 0.0433, "mean_absolute_difference_as_percent_of_the_mean_size": 3.4, "mean_absolute_difference_in_changes_between_members_as_percent_of_their_mean_size": 15.0}}}, {"quantity": "the largest rise on the whole way from the reactants to the products, any desorption included, in eV", "methods_and_checks": ["Plane-wave PAW DFT on slabs in the DFT code, with no zero-point terms. A learned potential proposed the structures, r²SCAN+rVV10 converged them, and any other method is a single point on those. This sort of step hasn't been checked against measurements. Where 17 of our saddles' energies from the gas were set against experiments, mostly for small molecules on silicon and metals, r²SCAN+rVV10 was off by 0.38 eV on average (70% of their mean size), and too low in 16. On the same structures the error was 0.30 eV (55%) in rev-vdW-DF2, 0.28 eV (51%) in RPBE. RPBE has no dispersion term, so can put a state that dispersion binds, as it does a large adsorbed molecule, far too high. The methods' agreement is therefore also counted without it."], "members": [{"member": "(001)-c(4×4)α", "r²SCAN+rVV10": 1.51, "HSE06-D3(BJ)": 1.55, "rev-vdW-DF2": 1.45, "RPBE": 1.52}, {"member": "(110)", "r²SCAN+rVV10": 1.19, "HSE06-D3(BJ)": 1.23, "rev-vdW-DF2": 1.15, "RPBE": 1.24, "ωB97M-V": 1.43}, {"member": "(111)A-2×2", "r²SCAN+rVV10": 1.11, "HSE06-D3(BJ)": 1.14, "rev-vdW-DF2": 1.09, "RPBE": 1.18, "ωB97M-V": 1.36}], "agreement": {"margin": 0.03, "all methods but RPBE": {"on_each_member's_sign": {"agree": 3, "disagree": 0}, "on_each_pair's_order": {"agree": 3, "disagree": 0}}, "all methods": {"on_each_member's_sign": {"agree": 3, "disagree": 0}, "on_each_pair's_order": {"agree": 3, "disagree": 0}}, "HSE06-D3(BJ) against r²SCAN+rVV10": {"on_each_member's_sign": {"agree": 3, "disagree": 0}, "on_each_pair's_order": {"agree": 3, "disagree": 0}, "mean_difference": 0.0367, "mean_absolute_difference_as_percent_of_the_mean_size": 2.9, "mean_absolute_difference_in_changes_between_members_as_percent_of_their_mean_size": 2.5}, "rev-vdW-DF2 against r²SCAN+rVV10": {"on_each_member's_sign": {"agree": 3, "disagree": 0}, "on_each_pair's_order": {"agree": 3, "disagree": 0}, "mean_difference": -0.04, "mean_absolute_difference_as_percent_of_the_mean_size": 3.1, "mean_absolute_difference_in_changes_between_members_as_percent_of_their_mean_size": 10.0}, "ωB97M-V against r²SCAN+rVV10": {"on_each_member's_sign": {"agree": 2, "disagree": 0}, "on_each_pair's_order": {"agree": 1, "disagree": 0}, "mean_difference": 0.245, "mean_absolute_difference_as_percent_of_the_mean_size": 21.3, "mean_absolute_difference_in_changes_between_members_as_percent_of_their_mean_size": 12.5}, "RPBE against r²SCAN+rVV10": {"on_each_member's_sign": {"agree": 3, "disagree": 0}, "on_each_pair's_order": {"agree": 3, "disagree": 0}, "mean_difference": 0.0433, "mean_absolute_difference_as_percent_of_the_mean_size": 3.4, "mean_absolute_difference_in_changes_between_members_as_percent_of_their_mean_size": 15.0}}}, {"quantity": "the saddle's energy from the gas, in eV", "methods_and_checks": ["Plane-wave PAW DFT on slabs in the DFT code, with no zero-point terms. A learned potential proposed the structures, r²SCAN+rVV10 converged them, and any other method is a single point on those. This sort of step hasn't been checked against measurements. Where 17 of our saddles' energies from the gas were set against experiments, mostly for small molecules on silicon and metals, r²SCAN+rVV10 was off by 0.38 eV on average (70% of their mean size), and too low in 16. On the same structures the error was 0.30 eV (55%) in rev-vdW-DF2, 0.28 eV (51%) in RPBE. RPBE has no dispersion term, so can put a state that dispersion binds, as it does a large adsorbed molecule, far too high. The methods' agreement is therefore also counted without it."], "members": [{"member": "(001)-c(4×4)α", "r²SCAN+rVV10": 0.83, "HSE06-D3(BJ)": 0.76, "rev-vdW-DF2": 0.89, "RPBE": 1.37}, {"member": "(110)", "r²SCAN+rVV10": 0.29, "HSE06-D3(BJ)": 0.18, "rev-vdW-DF2": 0.43, "RPBE": 1.03, "ωB97M-V": 0.56}, {"member": "(111)A-2×2", "r²SCAN+rVV10": 0.46, "HSE06-D3(BJ)": 0.39, "rev-vdW-DF2": 0.58, "RPBE": 1.07, "ωB97M-V": 0.76}], "agreement": {"margin": 0.03, "all methods but RPBE": {"on_each_member's_sign": {"agree": 3, "disagree": 0}, "on_each_pair's_order": {"agree": 3, "disagree": 0}}, "all methods": {"on_each_member's_sign": {"agree": 3, "disagree": 0}, "on_each_pair's_order": {"agree": 3, "disagree": 0}}, "HSE06-D3(BJ) against r²SCAN+rVV10": {"on_each_member's_sign": {"agree": 3, "disagree": 0}, "on_each_pair's_order": {"agree": 3, "disagree": 0}, "mean_difference": -0.0833, "mean_absolute_difference_as_percent_of_the_mean_size": 15.8, "mean_absolute_difference_in_changes_between_members_as_percent_of_their_mean_size": 7.4}, "rev-vdW-DF2 against r²SCAN+rVV10": {"on_each_member's_sign": {"agree": 3, "disagree": 0}, "on_each_pair's_order": {"agree": 3, "disagree": 0}, "mean_difference": 0.107, "mean_absolute_difference_as_percent_of_the_mean_size": 20.3, "mean_absolute_difference_in_changes_between_members_as_percent_of_their_mean_size": 14.8}, "ωB97M-V against r²SCAN+rVV10": {"on_each_member's_sign": {"agree": 2, "disagree": 0}, "on_each_pair's_order": {"agree": 1, "disagree": 0}, "mean_difference": 0.285, "mean_absolute_difference_as_percent_of_the_mean_size": 76.0, "mean_absolute_difference_in_changes_between_members_as_percent_of_their_mean_size": 17.6}, "RPBE against r²SCAN+rVV10": {"on_each_member's_sign": {"agree": 3, "disagree": 0}, "on_each_pair's_order": {"agree": 3, "disagree": 0}, "mean_difference": 0.63, "mean_absolute_difference_as_percent_of_the_mean_size": 119.6, "mean_absolute_difference_in_changes_between_members_as_percent_of_their_mean_size": 37.0}}}, {"quantity": "the adsorption energy, in eV", "methods_and_checks": ["Plane-wave PAW DFT on slabs in the DFT code, with no zero-point terms. A learned potential proposed the structures, r²SCAN+rVV10 converged them, and any other method is a single point on those. This sort of step hasn't been checked against measurements. Where 17 of our saddles' energies from the gas were set against experiments, mostly for small molecules on silicon and metals, r²SCAN+rVV10 was off by 0.38 eV on average (70% of their mean size), and too low in 16. On the same structures the error was 0.30 eV (55%) in rev-vdW-DF2, 0.28 eV (51%) in RPBE. RPBE has no dispersion term, so can put a state that dispersion binds, as it does a large adsorbed molecule, far too high. The methods' agreement is therefore also counted without it."], "members": [{"member": "(001)-c(4×4)α", "r²SCAN+rVV10": -0.68, "HSE06-D3(BJ)": -0.8, "rev-vdW-DF2": -0.56, "RPBE": -0.15}, {"member": "(110)", "r²SCAN+rVV10": -0.9, "HSE06-D3(BJ)": -1.05, "rev-vdW-DF2": -0.72, "RPBE": -0.21, "ωB97M-V": -0.87}, {"member": "(111)A-2×2", "r²SCAN+rVV10": -0.65, "HSE06-D3(BJ)": -0.76, "rev-vdW-DF2": -0.51, "RPBE": -0.11, "ωB97M-V": -0.6}], "agreement": {"margin": 0.03, "all methods but RPBE": {"on_each_member's_sign": {"agree": 3, "disagree": 0}, "on_each_pair's_order": {"agree": 2, "disagree": 0, "too_close_to_tell": 1}}, "all methods": {"on_each_member's_sign": {"agree": 3, "disagree": 0}, "on_each_pair's_order": {"agree": 2, "disagree": 0, "too_close_to_tell": 1}}, "HSE06-D3(BJ) against r²SCAN+rVV10": {"on_each_member's_sign": {"agree": 3, "disagree": 0}, "on_each_pair's_order": {"agree": 2, "disagree": 0, "too_close_to_tell": 1}, "mean_difference": -0.127, "mean_absolute_difference_as_percent_of_the_mean_size": 17.0, "mean_absolute_difference_in_changes_between_members_as_percent_of_their_mean_size": 16.0}, "rev-vdW-DF2 against r²SCAN+rVV10": {"on_each_member's_sign": {"agree": 3, "disagree": 0}, "on_each_pair's_order": {"agree": 2, "disagree": 0, "too_close_to_tell": 1}, "mean_difference": 0.147, "mean_absolute_difference_as_percent_of_the_mean_size": 19.7, "mean_absolute_difference_in_changes_between_members_as_percent_of_their_mean_size": 24.0}, "ωB97M-V against r²SCAN+rVV10": {"on_each_member's_sign": {"agree": 2, "disagree": 0}, "on_each_pair's_order": {"agree": 1, "disagree": 0}, "mean_difference": 0.04, "mean_absolute_difference_as_percent_of_the_mean_size": 5.2, "mean_absolute_difference_in_changes_between_members_as_percent_of_their_mean_size": 8.0}, "RPBE against r²SCAN+rVV10": {"on_each_member's_sign": {"agree": 3, "disagree": 0}, "on_each_pair's_order": {"agree": 2, "disagree": 0, "too_close_to_tell": 1}, "mean_difference": 0.587, "mean_absolute_difference_as_percent_of_the_mean_size": 78.9, "mean_absolute_difference_in_changes_between_members_as_percent_of_their_mean_size": 64.0}}}, {"quantity": "the reaction energy, in eV", "methods_and_checks": ["Plane-wave PAW DFT on slabs in the DFT code, with no zero-point terms. A learned potential proposed the structures, r²SCAN+rVV10 converged them, and any other method is a single point on those. This sort of step hasn't been checked against measurements. Where 17 of our saddles' energies from the gas were set against experiments, mostly for small molecules on silicon and metals, r²SCAN+rVV10 was off by 0.38 eV on average (70% of their mean size), and too low in 16. On the same structures the error was 0.30 eV (55%) in rev-vdW-DF2, 0.28 eV (51%) in RPBE. RPBE has no dispersion term, so can put a state that dispersion binds, as it does a large adsorbed molecule, far too high. The methods' agreement is therefore also counted without it."], "members": [{"member": "(001)-c(4×4)α", "r²SCAN+rVV10": -0.7, "HSE06-D3(BJ)": -0.77, "rev-vdW-DF2": -0.69, "RPBE": -0.67}, {"member": "(110)", "r²SCAN+rVV10": -0.71, "HSE06-D3(BJ)": -0.79, "rev-vdW-DF2": -0.71, "RPBE": -0.67, "ωB97M-V": -0.66}, {"member": "(111)A-2×2", "r²SCAN+rVV10": -0.76, "HSE06-D3(BJ)": -0.84, "rev-vdW-DF2": -0.74, "RPBE": -0.72, "ωB97M-V": -0.71}], "agreement": {"margin": 0.03, "all methods but RPBE": {"on_each_member's_sign": {"agree": 3, "disagree": 0}, "on_each_pair's_order": {"agree": 1, "disagree": 0, "too_close_to_tell": 2}}, "all methods": {"on_each_member's_sign": {"agree": 3, "disagree": 0}, "on_each_pair's_order": {"agree": 1, "disagree": 0, "too_close_to_tell": 2}}, "HSE06-D3(BJ) against r²SCAN+rVV10": {"on_each_member's_sign": {"agree": 3, "disagree": 0}, "on_each_pair's_order": {"agree": 2, "disagree": 0, "too_close_to_tell": 1}, "mean_difference": -0.0767, "mean_absolute_difference_as_percent_of_the_mean_size": 10.6, "mean_absolute_difference_in_changes_between_members_as_percent_of_their_mean_size": 16.7}, "rev-vdW-DF2 against r²SCAN+rVV10": {"on_each_member's_sign": {"agree": 3, "disagree": 0}, "on_each_pair's_order": {"agree": 1, "disagree": 0, "too_close_to_tell": 2}, "mean_difference": 0.01, "mean_absolute_difference_as_percent_of_the_mean_size": 1.4, "mean_absolute_difference_in_changes_between_members_as_percent_of_their_mean_size": 33.3}, "ωB97M-V against r²SCAN+rVV10": {"on_each_member's_sign": {"agree": 2, "disagree": 0}, "on_each_pair's_order": {"agree": 1, "disagree": 0}, "mean_difference": 0.05, "mean_absolute_difference_as_percent_of_the_mean_size": 6.8, "mean_absolute_difference_in_changes_between_members_as_percent_of_their_mean_size": 0.0}, "RPBE against r²SCAN+rVV10": {"on_each_member's_sign": {"agree": 3, "disagree": 0}, "on_each_pair's_order": {"agree": 2, "disagree": 0, "too_close_to_tell": 1}, "mean_difference": 0.0367, "mean_absolute_difference_as_percent_of_the_mean_size": 5.1, "mean_absolute_difference_in_changes_between_members_as_percent_of_their_mean_size": 16.7}}}]}